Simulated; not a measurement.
{"formula": "ScOsB2", "space_group": "Pnma", "property": "orbital make-up of the electronic states", "method": {"name": "r²SCAN, with Löwdin's projections of the states", "program": "our DFT code", "known_error": "In our tests on 61 crystals, our DFT code and VASP agreed within 0.05 eV on a centre and 1 point on a share nine times in ten, but another choice of orbitals often changes a share by 10 to 60% of itself, and typically moves a centre by 0.1 eV, or by 0.3 for an early metal's d and 0.7 for a metal's p."}, "notes": ["Our DFT code projects the states on free atoms' orbitals, made orthogonal by Löwdin's method, and our own script averages over energy, so counts and shares are approximate.", "A shell's centre is the mean energy of the middle 80% of its filled states, over all its element's atoms, and its marks are the means around their 10% and 90% points. Its count includes its share of the bonds, so a formally empty shell has one too.", "Energies are from the Fermi level, and states are counted down to −12 eV, or −17 for Sc 3d and B 2p. A shell may have gaps between its marks, so its centre is a mean and needn't be a level. Weight in a distant band can pull a mark far out, and the centre too.", "Densities of states are of both spins, and are converged to about 5%, except beside narrow peaks and in dips. Those at the Fermi level are averaged over about 0.1 eV, so beside a steep edge they take in its tail.", "The rest of the states lies in shells that aren't named, such as most elements' outer s, or in no orbital, as between the atoms. Most metals' empty p shells aren't projected on, so their neighbours' counts and shares take in part of that weight.", "The d shell of Sc is wide enough to take in part of the neighbours' states, so its weight in the filled states and at the Fermi level can be too high.", "These states are calculated without spin–orbit coupling, which would split Os 5d."], "structure": {"cell": {"a": 5.641, "b": 5.181, "c": 6.164}, "sites": [["Sc", "4c", 0.0106, 0.25, 0.1712], ["Os", "4c", 0.1775, 0.25, 0.6796], ["B", "8d", 0.1453, 0.5807, 0.4667]], "relaxed_in": "r²SCAN", "starting_structure": "a calculated one from the Materials Project"}, "values": {"filled_shells": {"Sc 3d": {"electrons_per_atom": 1.9, "centre_eV": -2.73, "lower_mark_eV": -7.1, "upper_mark_eV": -0.6}, "Os 5d": {"electrons_per_atom": 6.8, "centre_eV": -3.59, "lower_mark_eV": -6.9, "upper_mark_eV": -1.0}, "B 2p": {"electrons_per_atom": 2.6, "centre_eV": -4.76, "lower_mark_eV": -9.2, "upper_mark_eV": -1.4}}, "states_at_the_fermi_level_per_eV_per_atom": 0.32, "mean_states_per_eV_per_atom_in_ranges_from_the_fermi_level": {"−1.5 to 0 eV": 0.39, "−0.3 to 0 eV": 0.39, "0 to 0.3 eV": 0.37, "0 to 1.5 eV": 0.27}, "shares_at_the_fermi_level_percent": {"Os 5d": 51, "B 2p": 23, "Sc 3d": 20, "the rest": 6}, "states_at_the_fermi_level_per_eV_per_atom_of_its_element": {"Sc 3d": 0.25, "Os 5d": 0.64, "B 2p": 0.14}}, "ground_state": {"method": "r²SCAN", "program": "our DFT code", "energy_above_hull_meV_per_atom": 0, "magnetic_order": "none"}, "notes_on_the_results": {"notes": ["Within 1.5 eV of the Fermi level the density of states, per eV and atom and averaged over about 0.1 eV, is highest (0.60) at −1.25 eV. Within 1.5 eV of the Fermi level it is lowest (0.077) at +0.85 eV."]}, "run_times": {"this_property": ["Our DFT code, r²SCAN single point with density of states (16 atoms, 294 k-points, 1,716-point k-mesh for the density of states): 25 s on 16 vCPUs (AMD EPYC)."]}}